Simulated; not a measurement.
{"formula": "ZrNiAs", "space_group": "P6_3/mmc", "property": "electric field gradients and quadrupole couplings", "method": {"name": "r²SCAN", "program": "our DFT code", "known_error": "In our tests on 74 crystals, 83 quadrupole couplings of various elements lay typically 10% from the measured ones, and within 25% four times in five, though small ones can be far off."}, "notes": ["The gradients are for atoms at rest. Vzz is the tensor's principal value of largest size. A coupling is the size of eQVzz/h, for the isotope's tabulated quadrupole moment Q (Stone, IAEA, INDC(NDS)-0833, 2021). A site's number counts its element's sites in the structure's order.", "The gradient at Ni is less sure than the known error says. In our repeats of gradients over 0.3 × 10²¹ V/m² that passed our other checks, our DFT code's and VASP's sizes differed by over a quarter at 17 of 48 sites of Ni and 12 of 44 of Ir, against 4% of all others."], "caution": "Some of these results are doubtful; see the notes after them.", "structure": {"cell": {"a": 3.936, "c": 14.213}, "sites": [["Zr", "2a", 0, 0, 0], ["Zr", "2b", 0, 0, 0.25], ["Ni", "4f", "1/3", "2/3", 0.1527], ["As", "4f", "1/3", "2/3", 0.6163]], "relaxed_in": "r²SCAN", "starting_structure": "a calculated one from the Alexandria database"}, "values": {"sites": {"Zr1": {"Vzz_1e21_V_per_m2": -2.07, "asymmetry": 0.0, "isotope": "91Zr", "quadrupole_coupling_size_MHz": 8.81, "highest_NQR_line_MHz": 2.64}, "Zr2": {"Vzz_1e21_V_per_m2": 4.03, "asymmetry": 0.0, "isotope": "91Zr", "quadrupole_coupling_size_MHz": 17.1, "highest_NQR_line_MHz": 5.14}, "Ni": {"Vzz_1e21_V_per_m2": -2.57, "asymmetry": 0.0, "isotope": "61Ni", "quadrupole_coupling_size_MHz": 10.1, "highest_NQR_line_MHz": 5.03}, "As": {"Vzz_1e21_V_per_m2": -1.86, "asymmetry": 0.0, "Vzz_axis": "along c", "isotope": "75As", "quadrupole_coupling_size_MHz": 14.0, "highest_NQR_line_MHz": 6.98}}}, "ground_state": {"method": "r²SCAN", "program": "our DFT code", "energy_above_hull_meV_per_atom": 0, "magnetic_order": "none"}, "notes_on_the_results": {"notes": ["By Löwdin's projections, As's p orbital along the axis of Vzz holds 1.34 electrons, and the two across it 1.31 each on average. These counts move charge from anions to cations, so they compare only between sites with like neighbours, and to about 0.03 electron. In our tests an imbalance of under 0.2 electron followed the gradient poorly.", "At Zr1, Zr2 and Ni, a coarser mesh of k-points may change the gradient by up to a quarter, or by 0.04 × 10²¹ V/m² where it is small."]}, "run_times": {"this_property": ["Our DFT code, r²SCAN single point with electric field gradients (12 atoms, 1,280 k-points): 9 s on 16 vCPUs (AMD EPYC).", "Our DFT code, r²SCAN single point with electric field gradients (12 atoms, 676 k-points): 53 s on 4 vCPUs (Intel Xeon).", "Our DFT code, r²SCAN single point (12 atoms, 676 k-points): 47 s on 4 vCPUs (Intel Xeon).", "Together these used 9.1 vCPU-minutes."]}}